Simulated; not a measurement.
{"formula": "K3NdSi2O7", "space_group": "P6_3/mcm", "property": "band gap under pressure", "method": {"name": "r²SCAN, from cells of slightly less and more volume with the shape and atoms relaxed, at 0 K", "program": "our DFT code", "known_error": "In our tests of r²SCAN on nine mostly stiff crystals without moments, the gap's dE/d ln V was on average 1.0 eV from the measured one and its dE/dP 7 meV per GPa, though a soft crystal's error per GPa can be many times that; none of those tests used our PAW files with 4f in the core."}, "notes": ["With 4f held in the core, the band edges are those of the other electrons, and the real crystal may have a 4f level between them.", "The remaining notes are on the crystal's structure and ground state.", "Nd is calculated as trivalent, with its 4f electrons held in the core, so their moment and levels are left out. Its PAW file is pslibrary's, regenerated with an added f projector that was set by agreement with VASP.", "The gap in r²SCAN is usually too narrow, but the 4f levels that are left out, above all Pr's and Tb's, can really lie inside a wide gap, and make the real one narrower still."], "caution": "Some of these results are doubtful; see the notes after them.", "values": {"gap_slope_with_pressure_meV_per_GPa": 25.1, "gap_slope_with_log_volume_eV": -2.24, "least_direct_gap_slope_with_log_volume_eV": -2.24, "hydrostatic_bulk_modulus_GPa": 89.3}, "structure": {"cell": {"a": 10.074, "c": 14.613}, "sites": [["K", "2b", 0, 0, 0], ["K", "4c", "1/3", "2/3", 0.25], ["K", "12k", 0.33, 0, 0.088], ["Nd", "2a", 0, 0, 0.25], ["Nd", "4d", "1/3", "2/3", 0], ["Si", "12k", 0.3398, 0, 0.6438], ["O", "6g", 0.6, 0, 0.25], ["O", "12k", 0.1789, 0, 0.6441], ["O", "24l", 0.1525, 0.4739, 0.5946]], "relaxed_in": "r²SCAN", "starting_structure": "a calculated one from the Materials Project"}, "ground_state": {"method": "r²SCAN", "program": "our DFT code", "energy_above_hull_meV_per_atom": 0, "band_gap_eV": 4.1, "magnetic_order_without_4f_moments": "none"}, "notes_on_the_results": {"notes": ["With 2% less and more volume (steps of 0.02 in ln V), and the shape and atoms relaxed, the pressure changes by +1.86 and −1.71 GPa, which is a bulk modulus of 89.3 GPa. Each 1% of volume changes a by 0.35% and c by 0.31%.", "The r²SCAN gap changes by +44 meV when squeezed and by −45 meV when stretched, so dE/d ln V is −2.24 eV and dE/dP is 25.1 meV per GPa.", "The gap stays direct, so the least direct gap has nearly the same slope.", "Its elastic constants didn't settle whether the structure is mechanically stable, and these results are for it with its symmetry kept.", "The remaining notes are on the crystal's structure and ground state.", "Learned potentials relaxed some other structures of this formula and put them higher, and DFT didn't calculate them, so one may still be lower."]}, "run_times": {"this_property": ["Our DFT code, r²SCAN relaxation in a fixed cell, 5 runs (78 atoms, 48 k-points): from 23 s (3 steps) to 2.0 min (5 steps) on 16 vCPUs, summing to 6.3 min.", "Our DFT code, r²SCAN single point with band energies, 3 runs (78 atoms, 18 k-points, bands at 12 k-points): 16 to 45 s each on 16 vCPUs, summing to 80 s.", "Together these used 2.0 vCPU-hours."]}}